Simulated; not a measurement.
{"formula": "Zr4Ti", "space_group": "Ibam", "property": "orbital make-up of the electronic states", "method": {"name": "r²SCAN, with Löwdin's projections of the states", "program": "our DFT code", "known_error": "In our tests on 61 crystals, our DFT code and VASP agreed within 0.05 eV on a centre and 1 point on a share nine times in ten, but another choice of orbitals often changes a share by 10 to 60% of itself, and typically moves a centre by 0.1 eV, or by 0.3 for an early metal's d and 0.7 for a metal's p."}, "notes": ["Our DFT code projects the states on free atoms' orbitals, made orthogonal by Löwdin's method, and our own script averages over energy, so counts and shares are approximate.", "A shell's centre is the mean energy of the middle 80% of its filled states, over all its element's atoms, and its marks are the means around their 10% and 90% points. Its count includes its share of the bonds, so a formally empty shell has one too.", "Energies are from the Fermi level, and states are counted down to −17 eV. A shell may have gaps between its marks, so its centre is a mean and needn't be a level. Weight in a distant band can pull a mark far out, and the centre too.", "Densities of states are of both spins, and are converged to about 5%, except beside narrow peaks and in dips. Those at the Fermi level are averaged over about 0.1 eV, so beside a steep edge they take in its tail.", "The rest of the states lies in shells that aren't named, such as most elements' outer s, or in no orbital, as between the atoms. Most metals' empty p shells aren't projected on, so their neighbours' counts and shares take in part of that weight."], "structure": {"cell": {"a": 5.671, "b": 13.746, "c": 5.682}, "sites": [["Zr", "8j", 0.118, 0.4049, 0], ["Zr", "8j", 0.1306, 0.1848, 0], ["Ti", "4a", 0, 0, 0.25]], "relaxed_in": "r²SCAN", "starting_structure": "a calculated one from the Alexandria database"}, "values": {"filled_shells": {"Zr 4d": {"electrons_per_atom": 3.1, "centre_eV": -1.3, "lower_mark_eV": -2.5, "upper_mark_eV": -0.3}, "Ti 3d": {"electrons_per_atom": 2.9, "centre_eV": -1.15, "lower_mark_eV": -2.4, "upper_mark_eV": -0.2}}, "states_at_the_fermi_level_per_eV_per_atom": 1.04, "mean_states_per_eV_per_atom_in_ranges_from_the_fermi_level": {"−1.5 to 0 eV": 1.42, "−0.3 to 0 eV": 1.29, "0 to 0.3 eV": 0.98, "0 to 1.5 eV": 1.11}, "shares_at_the_fermi_level_percent": {"Zr 4d": 69, "Ti 3d": 19, "the rest": 12}, "states_at_the_fermi_level_per_eV_per_atom_of_its_element": {"Zr 4d": 0.9, "Ti 3d": 0.98}}, "ground_state": {"method": "r²SCAN", "program": "our DFT code", "energy_above_hull_meV_per_atom": 78, "magnetic_order": "none"}, "notes_on_the_results": {"notes": ["Within 1.5 eV of the Fermi level the density of states, per eV and atom and averaged over about 0.1 eV, is highest (1.75) at −1.15 eV. Within 1.5 eV of the Fermi level it is lowest (0.88) at +0.30 eV."]}, "run_times": {"this_property": ["Our DFT code, r²SCAN single point with density of states (10 atoms, 7×7×7 k-mesh, 13×13×13 k-mesh for the density of states): 23 s on 16 vCPUs (AMD EPYC)."]}}